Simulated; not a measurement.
{"formula": "SrCoHf2N4", "space_group": "Cmcm", "property": "magnetic ordering temperature, exchange couplings and magnons", "method": {"name": "r²SCAN linear response, with a classical Monte Carlo", "program": "The DFT code and UppASD 6.0.2"}, "notes": ["These values belong to the calculated collinear order, which may well not be the real one, and another order would have others.", "The spins are turned slightly, with all the electrons free to relax, and the energy is mapped on E = −Σ J e·e over pairs of unit vectors, so a positive J favours parallel spins.", "The model leaves out anisotropy, which can hold a collinear order against a small gain.", "The Curie–Weiss temperature is much rougher than an ordering temperature, and can have the wrong sign where couplings compete.", "A coupling's neighbours are the number of such pairs that an atom of its first site has, on average.", "With the same couplings, quantum spins S would have mean-field and Curie–Weiss temperatures (S + 1)/S times as large as these classical ones.", "The values leave out spin–orbit coupling.", "The remaining notes are on the crystal's structure and ground state.", "r²SCAN can choose the wrong magnetic order, or give one to a crystal that really has none."], "caution": "Some of these results are doubtful; see the notes after them.", "values": {"neel_temperature_K": null, "mean_field_temperature_K": null, "curie_weiss_temperature_K": -366, "model_keeps_the_order": false, "magnon_bandwidth_meV": null, "mean_spins_with_what_they_induce_μB": {"Co": 2.56}, "chief_couplings": [{"pair": "Co–Co", "distance_Å": 3.27, "neighbours": 2, "spins": "opposed", "J_meV": -41.9}, {"pair": "Co–Co", "distance_Å": 5.78, "neighbours": 2, "spins": "parallel", "J_meV": -0.9}, {"pair": "Co–Co", "distance_Å": 5.78, "neighbours": 2, "spins": "opposed", "J_meV": -0.5}, {"pair": "Co–Co", "distance_Å": 6.15, "neighbours": 2, "spins": "opposed", "J_meV": -9.3}, {"pair": "Co–Co", "distance_Å": 6.15, "neighbours": 2, "spins": "parallel", "J_meV": -0.9}, {"pair": "Co–Co", "distance_Å": 6.54, "neighbours": 2, "spins": "parallel", "J_meV": 4.3}, {"pair": "Co–Co", "distance_Å": 7.69, "neighbours": 2, "spins": "parallel", "J_meV": 2.1}, {"pair": "Co–Co", "distance_Å": 7.69, "neighbours": 2, "spins": "opposed", "J_meV": -0.7}]}, "structure": {"cell": {"a": 3.269, "b": 11.086, "c": 11.231}, "sites": [["Sr", "4c", 0, 0.1021, 0.25], ["Co", "4c", 0, 0.8352, 0.25], ["Hf", "8f", 0, 0.3658, 0.0509], ["N", "4a", 0, 0, 0], ["N", "4c", 0, 0.4261, 0.25], ["N", "8f", 0, 0.2591, 0.6053]], "relaxed_in": "r²SCAN", "starting_structure": "a calculated one from the Alexandria database"}, "ground_state": {"method": "r²SCAN", "program": "dft", "energy_above_hull_meV_per_atom": 0, "magnetic_order": "antiferromagnetic"}, "notes_on_the_results": {"notes": ["In this calculation it is an insulator.", "All of one atom's couplings add up to: Co +117 meV. In such a sum each counts as positive where it favours this order. The model fades them out between 7 and 14 Å, and each sum is of the faded ones, though the chief couplings are given whole. Pairs that the crystal's symmetry relates have different couplings in this order, which no Heisenberg model on a rigid lattice would give. The couplings are therefore averaged for all but the magnons, and then add up to: Co +95.1 meV. In the model, parallel spins lie 95 meV per spin above this order, with the structure held.", "Cooled in UppASD, the model ends in a spiral or canted state, 0.33 meV per spin below this order. That gain is 0.7% of the cooled state's energy. In that state the Co–Co pairs at 6.15 Å that are parallel in this order have a mean cosine of −0.09, and the Co–Co pairs at 6.15 Å that are opposed in this order have a mean cosine of −0.03.", "In a classical Monte Carlo (UppASD) the cooled state orders at 76 K, against 368 K in mean field. Since that state isn't the collinear order that was calculated, neither of its temperatures is given as a value. Couplings from small turns may not hold so far from the calculated order, so they suggest only that turning some spins would lower it. In two directions or three the order has next to no stiffness against a slow twist, since its couplings are weak there, or cancel. The Monte Carlo's figure then rests on what little holds the order together, and on the shape of the sample that was simulated, so it isn't given as a value. Whether and where the real crystal orders would also depend on quantum fluctuations and on the anisotropy, which is left out.", "The response is on a k-mesh of 90 points, with a smearing of 0.05 eV.", "The remaining notes are on the crystal's structure and ground state.", "In its magnetic order, a distortion strains the crystal by up to 0.2% and shifts atoms by up to 0.02 Å, which is averaged out in the structure that is given.", "Without a U, the gap in r²SCAN of a compound with moments on an open d shell can be several times too narrow."]}, "run_times": {"this_property": ["r²SCAN single point (32 atoms, 40 k-points, spin-polarised, light settings): 19 s on 16 vCPUs (Intel Xeon).", "r²SCAN single point with exchange couplings (32 atoms, 90 k-points, spin-polarised): 9.1 min on 16 vCPUs (Intel Xeon).", "UppASD, classical Heisenberg Monte Carlo temperature scan with the model's ground state and spin waves (4 spins and 232 couplings per cell, supercells of some thousands of spins): 97 s on 2 vCPUs (AMD EPYC).", "Together these used 2.6 vCPU-hours."]}}